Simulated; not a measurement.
{"material": "Cr(110) on KBr(110) (rock salt structure)", "family": "metal films on oxides and halides", "design": {"metal": "Cr(110)", "substrate": "KBr(110)"}, "interface": "Cr(110) on KBr(110) (rock salt structure)", "metal_structure": "bcc", "model": "A clean film on a clean face, at 0 K. It is strained to a common cell with at least six of its atoms to a layer, and never to a smaller one or a multiple of that, even where the two lattices match, so it usually meets the face at many different sites. The work of adhesion is the work to part them, or twice the metal's surface energy if that is less. The contact angle follows from it by the Young–Dupré equation.", "method": "r²SCAN+rVV10 with PAW at 450 eV, in our DFT code. The learned potential PET-MAD searched for the face's reconstruction and the film's placing, and DFT relaxed the lowest that it found, with the ceramic's lower half held and the film's outer layers rigid. There is no dipole correction. Each material's crystal and surface energy, and an insulator's band edges, were calculated once beforehand, and aren't among this design's timed runs.", "check_against_measurements": {"summary": "The work of adhesion was compared with published wetting, mostly read at second hand (Harding 1970, Ogino 1973, Li 1992, Gladkikh 2015, and others). Nearly all is of liquid drops, whose works were divided by 0.78, the median ratio of the liquids' measured tensions to the calculated surface energies. On 46 pairs, changes were 0.73 J/m² off, against 0.84 for predicting none, but changes of substrate alone were no better than predicting none, and Fe, Co and Ni on silica came out about 1 J/m² too low. So the least change is supported only for a change of metal. A single contact angle, fitted to all pairs, does better, at 0.60. Pairs that reacted in the laboratory were left out, though some are allowed here, such as Ti on MgO. The angle was not scored, and the height and the barrier are unchecked. Three pairs that were found later, on Y₂O₃ and BaTiO₃, were missed by 0.4 to 0.6 J/m², and leave those figures nearly as they are. Only 16 of the listed crystals were compared, so the rest are unchecked, as are films of Sb, Bi and compounds.", "properties": {"work of adhesion": {"bar": "missed, with an error in a change of 0.73 J/m² where at most 0.45 was allowed, and 73% of signs right where 80% were needed", "least_change_taken_as_resolved": "0.8 J/m²"}}, "failed": {"a work of adhesion's change between two substrates": "an error in a change of 0.68 J/m², against a bar of 0.45 and 0.60 for predicting no change"}}, "known_limit": "The work to part is the strained film's, while the metal's surface energy is the unstrained one. The contact angle, the cap on the work of adhesion and any interface energy therefore mix the two, and may be biased where the strain changes the film's area by over 5%, as it does in this cell. The size of that bias wasn't calculated.", "warnings": ["This method makes chromium far too magnetic, with 2.4 to 2.8 μB inside test films and a lattice constant of 2.945 Å in our DFT code, and 2.7 μB and 2.950 Å for the crystal in VASP, against a measured 0.62 μB and 2.884 Å (as quoted by Harris-Lee et al. 2021, arXiv:2103.02532). Held nonmagnetic, in cells of other strains, its surface energy was a quarter higher, and its work to part about 0.1 J/m² higher on three oxides and 1.0 higher on one nitride. So its values needn't be real chromium's.", "The pair was screened for reactions by a potential with no spin, which can miss this metal's."], "work_of_adhesion_J_per_m2": 0.64, "work_to_part_J_per_m2": 0.64, "work_to_part_before_sides_relax_J_per_m2": 0.73, "work_to_part_by_PET_MAD_J_per_m2": 0.28, "given_back_as_sides_relax_J_per_m2": {"film": 0.05, "ceramic": 0.04}, "contact_angle_degrees": 143, "metal_surface_energy_J_per_m2": 3.13, "ceramic_surface_energy_mean_of_both_faces_J_per_m2": 0.32, "first_layer_above_highest_ceramic_atom_angstrom": 2.53, "first_layer_to_nearest_ceramic_atom": {"Cr–Br": {"least_angstrom": 2.63, "mean_angstrom": 3.56, "film_atoms": 16, "film_atoms_near_the_least": 5, "near_means_within_angstrom": 0.35}, "Cr–K": {"least_angstrom": 3.15, "mean_angstrom": 3.91, "film_atoms": 16, "film_atoms_near_the_least": 4, "near_means_within_angstrom": 0.35}}, "in_the_top_angstrom_of_a_cell_of_the_bare_face": "1 Br and 1 K", "area_angstrom2": 90.6, "film_principal_strains": [-0.0389, -0.0389], "angle_as_laid_between_film_shortest_in_plane_bond_and_face_shortest_repeat_degrees": 19.5, "k_mesh": [3, 2, 1], "electron_barrier_with_HSE06_edges_eV": 1.68, "ceramic_HSE06_gap_on_its_mesh_eV": 5.69, "barrier_range_over_the_middle_atoms_eV": 0.82, "barrier_definition": "The bulk's HSE06 conduction edge, lined up on the electrostatic potential at the slab's middle atoms, less the slab's r²SCAN+rVV10 Fermi level. The range is the span of those atoms' line-ups. That span is between single sites of a thin, relaxed slab, and isn't the mean's error. In 173 test designs the innermost atoms alone moved the mean by at most about 0.25 eV.", "bulk_HSE06_and_r2SCAN_edges_seconds_on_16_CPUs": 6, "crystals": ["KBr is indexed in Fm-3m, with a = 6.537 Å, as DFT relaxed it. It started from the Crystallography Open Database's entry 9008650, which PET-MAD relaxed first."], "structure_relaxed_by_PET_MAD": {"cell_angstrom": [[4.622, 6.537, 0.0], [-9.244, 6.537, 0.0], [0.0, 0.0, 26.93]], "elements": ["Br", "Br", "Br", "K", "K", "K", "Br", "Br", "Br", "K", "K", "K", "Br", "Br", "Br", "K", "K", "K", "Br", "Br", "Br", "K", "K", "K", "Cr", "Cr", "Cr", "Cr", "Cr", "Cr", "Cr", "Cr", "Cr", "Cr", "Cr", "Cr", "Cr", "Cr", "Cr", "Cr", "Cr", "Cr", "Cr", "Cr", "Cr", "Cr", "Cr", "Cr", "Cr", "Cr", "Cr", "Cr", "Cr", "Cr", "Cr", "Cr", "Cr", "Cr", "Cr", "Cr", "Cr", "Cr", "Cr", "Cr", "Cr", "Cr", "Cr", "Cr", "Cr", "Cr", "Cr", "Cr", "Cr", "Cr", "Cr", "Cr", "Cr", "Cr", "Cr", "Cr", "Cr", "Cr", "Cr", "Cr", "Cr", "Cr", "Cr", "Cr"], "positions_angstrom": [[-4.618, 9.803, 5.5], [0.005, 3.266, 5.5], [-4.618, 3.266, 5.5], [-4.625, 6.532, 5.529], [-4.625, 13.068, 5.529], [-0.003, 6.532, 5.529], [-2.311, 6.537, 7.754], [-6.933, 6.537, 7.754], [2.311, 6.537, 7.754], [-2.311, 9.805, 7.754], [2.311, 3.268, 7.754], [-2.311, 3.268, 7.754], [-4.615, 9.771, 10.093], [-0.01, 3.24, 10.087], [-4.64, 3.243, 10.095], [-4.626, 6.499, 10.183], [0.025, -0.03, 10.136], [-0.038, 6.496, 10.139], [-2.33, 6.343, 12.762], [-6.948, 6.508, 12.761], [2.293, 6.429, 12.506], [-2.318, 9.692, 12.318], [-6.933, 9.79, 12.291], [-2.327, 3.059, 12.292], [-4.661, 13.769, 15.459], [-2.352, 17.009, 15.467], [-6.962, 15.445, 15.464], [-4.656, 18.675, 15.46], [-9.305, 17.06, 15.429], [-6.948, 20.33, 15.222], [-11.617, 18.66, 15.225], [-9.252, 21.924, 15.429], [-2.304, 14.598, 15.304], [-4.686, 11.301, 15.45], [-4.66, 16.227, 15.429], [-6.97, 12.956, 15.093], [-7.018, 17.852, 15.298], [-9.249, 14.615, 15.449], [-9.281, 19.492, 15.472], [-11.594, 16.223, 15.461], [-3.507, 15.405, 17.339], [-5.81, 12.128, 17.332], [-5.811, 17.045, 17.342], [-8.13, 13.786, 17.33], [-8.111, 18.703, 17.305], [-10.451, 15.386, 17.324], [-10.452, 20.284, 17.307], [-12.736, 17.063, 17.326], [-3.5, 12.969, 17.313], [-1.207, 16.205, 17.338], [-5.837, 14.547, 17.293], [-3.483, 17.904, 17.293], [-8.112, 16.247, 17.338], [-5.819, 19.479, 17.313], [-10.433, 17.851, 17.35], [-8.131, 21.135, 17.35], [-4.661, 13.771, 19.347], [-2.35, 17.039, 19.347], [-6.972, 15.405, 19.347], [-4.661, 18.673, 19.347], [-9.283, 17.039, 19.347], [-6.972, 20.307, 19.347], [-11.594, 18.673, 19.347], [-9.283, 21.942, 19.347], [-2.35, 14.588, 19.347], [-4.661, 11.32, 19.347], [-4.661, 16.222, 19.347], [-6.972, 12.954, 19.347], [-6.972, 17.856, 19.347], [-9.283, 14.588, 19.347], [-9.283, 19.49, 19.347], [-11.594, 16.222, 19.347], [-3.505, 15.405, 21.43], [-5.816, 12.137, 21.43], [-5.816, 17.039, 21.43], [-8.127, 13.771, 21.43], [-8.127, 18.673, 21.43], [-10.438, 15.405, 21.43], [-10.438, 20.307, 21.43], [-12.75, 17.039, 21.43], [-3.505, 12.954, 21.43], [-1.194, 16.222, 21.43], [-5.816, 14.588, 21.43], [-3.505, 17.856, 21.43], [-8.127, 16.222, 21.43], [-5.816, 19.49, 21.43], [-10.438, 17.856, 21.43], [-8.127, 21.124, 21.43]]}, "structure_relaxed_by_DFT": {"cell_angstrom": [[4.622, 6.537, 0.0], [-9.244, 6.537, 0.0], [0.0, 0.0, 26.93]], "elements": ["Br", "Br", "Br", "K", "K", "K", "Br", "Br", "Br", "K", "K", "K", "Br", "Br", "Br", "K", "K", "K", "Br", "Br", "Br", "K", "K", "K", "Cr", "Cr", "Cr", "Cr", "Cr", "Cr", "Cr", "Cr", "Cr", "Cr", "Cr", "Cr", "Cr", "Cr", "Cr", "Cr", "Cr", "Cr", "Cr", "Cr", "Cr", "Cr", "Cr", "Cr", "Cr", "Cr", "Cr", "Cr", "Cr", "Cr", "Cr", "Cr", "Cr", "Cr", "Cr", "Cr", "Cr", "Cr", "Cr", "Cr", "Cr", "Cr", "Cr", "Cr", "Cr", "Cr", "Cr", "Cr", "Cr", "Cr", "Cr", "Cr", "Cr", "Cr", "Cr", "Cr", "Cr", "Cr", "Cr", "Cr", "Cr", "Cr", "Cr", "Cr"], "positions_angstrom": [[-4.618, 9.803, 5.5], [0.005, 3.266, 5.5], [-4.618, 3.266, 5.5], [-4.625, 6.532, 5.529], [-4.625, 13.068, 5.529], [-0.003, 6.532, 5.529], [-2.311, 6.537, 7.754], [-6.933, 6.537, 7.754], [2.311, 6.537, 7.754], [-2.311, 9.805, 7.754], [2.311, 3.268, 7.754], [-2.311, 3.268, 7.754], [-4.602, 9.752, 10.017], [0.0, 3.229, 9.984], [-4.644, 3.244, 10.016], [-4.628, 6.496, 10.154], [0.029, -0.041, 10.119], [-0.034, 6.494, 10.122], [-2.382, 6.304, 12.695], [-6.894, 6.602, 12.709], [2.311, 6.463, 12.366], [-2.312, 9.726, 12.205], [-6.946, 9.838, 12.15], [-2.298, 3.087, 12.144], [-4.674, 13.78, 15.259], [-2.353, 17.046, 15.321], [-6.965, 15.417, 15.318], [-4.643, 18.683, 15.262], [-9.288, 17.039, 15.268], [-6.924, 20.356, 15.133], [-11.638, 18.644, 15.135], [-9.271, 21.96, 15.27], [-2.313, 14.606, 15.183], [-4.667, 11.317, 15.28], [-4.658, 16.231, 15.248], [-6.971, 12.961, 15.003], [-7.002, 17.859, 15.187], [-9.272, 14.608, 15.28], [-9.28, 19.5, 15.248], [-11.591, 16.231, 15.353], [-3.506, 15.406, 17.364], [-5.817, 12.15, 17.364], [-5.811, 17.055, 17.364], [-8.123, 13.775, 17.364], [-8.119, 18.694, 17.342], [-10.44, 15.399, 17.377], [-10.443, 20.304, 17.342], [-12.744, 17.063, 17.376], [-3.499, 12.966, 17.348], [-1.2, 16.218, 17.371], [-5.819, 14.578, 17.356], [-3.498, 17.883, 17.356], [-8.118, 16.242, 17.37], [-5.819, 19.496, 17.349], [-10.435, 17.873, 17.37], [-8.127, 21.125, 17.37], [-4.659, 13.779, 19.483], [-2.348, 17.047, 19.483], [-6.97, 15.413, 19.483], [-4.659, 18.682, 19.483], [-9.281, 17.047, 19.483], [-6.97, 20.316, 19.483], [-11.592, 18.682, 19.483], [-9.281, 21.95, 19.483], [-2.348, 14.596, 19.483], [-4.659, 11.328, 19.483], [-4.659, 16.23, 19.483], [-6.97, 12.962, 19.483], [-6.97, 17.864, 19.483], [-9.281, 14.596, 19.483], [-9.281, 19.499, 19.483], [-11.592, 16.23, 19.483], [-3.503, 15.413, 21.566], [-5.814, 12.145, 21.566], [-5.814, 17.047, 21.566], [-8.125, 13.779, 21.566], [-8.125, 18.682, 21.566], [-10.436, 15.413, 21.566], [-10.436, 20.316, 21.566], [-12.747, 17.047, 21.566], [-3.503, 12.962, 21.566], [-1.192, 16.23, 21.566], [-5.814, 14.596, 21.566], [-3.503, 17.864, 21.566], [-8.125, 16.23, 21.566], [-5.814, 19.499, 21.566], [-10.436, 17.864, 21.566], [-8.125, 21.133, 21.566]]}, "notes_on_the_results": {"warnings": ["The ceramic's top, from which the height is taken, is at its highest Br, and 0.26 Å above the bare face's. Of the atoms in its outer 1 Å, 2 of 3 Br have risen by 0.25 to 0.26 Å and 2 of 3 K have sunk by 0.10 to 0.11 Å. The rest have kept their heights within 0.1 Å."]}, "run_times": ["search of a film's placings with PET-MAD (88 atoms): 58 s on 16 vCPUs (AMD EPYC).", "r²SCAN+rVV10 relaxation of a slab in our DFT code, 5 runs (24 to 88 atoms): 35 to 577 s each on 16 vCPUs (AMD EPYC, Intel Xeon).", "r²SCAN+rVV10 levels of a slab in our DFT code (88 atoms): 122 s on 16 vCPUs (AMD EPYC)."]}